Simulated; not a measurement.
{"formula": "BaBeH4", "space_group": "P4_2/nmc", "property": "electric field gradients and quadrupole couplings", "method": {"name": "r²SCAN", "program": "dft", "known_error": "In our tests on 74 crystals, 83 quadrupole couplings of various elements lay typically 10% from the measured ones, and within 25% four times in five, though small ones can be far off."}, "notes": ["The gradients are for atoms at rest. Vzz is the tensor's principal value of largest size. A coupling is the size of eQVzz/h, for the isotope's tabulated quadrupole moment Q (Stone, IAEA, INDC(NDS)-0833, 2021).", "Our tests had no ²H.", "The remaining notes are on the crystal's structure and ground state.", "The gap in r²SCAN is typically 20 to 30% too narrow, by our tests."], "caution": "The crystal's structure or ground state is in some doubt; see the notes after the results.", "structure": {"origin_choice": 2, "cell": {"a": 4.811, "c": 6.664}, "sites": [["Ba", "2a", 0.75, 0.25, 0.75], ["Be", "2b", 0.75, 0.25, 0.25], ["H", "8g", 0.25, 0.5078, 0.625]], "relaxed_in": "r²SCAN", "starting_structure": "a calculated one, made by putting other elements into a structure from the Materials Project or the Crystallography Open Database and relaxing it with the learned potential PET-OMat"}, "values": {"sites": {"Ba": {"Vzz_1e21_V_per_m2": -3.24, "asymmetry": 0.0, "Vzz_axis": "along c", "isotope": "137Ba", "quadrupole_coupling_size_MHz": 18.5, "highest_NQR_line_MHz": 9.24}, "Be": {"Vzz_1e21_V_per_m2": -0.025, "asymmetry": 0.0, "isotope": "9Be", "quadrupole_coupling_size_MHz": 0.033, "highest_NQR_line_MHz": 0.016}, "H": {"Vzz_1e21_V_per_m2": 0.76, "asymmetry": 0.03, "isotope": "2H", "quadrupole_coupling_size_MHz": 0.053, "highest_NQR_line_MHz": 0.04}}}, "ground_state": {"method": "r²SCAN", "program": "dft", "energy_above_hull_meV_per_atom": 6, "magnetic_order": "none"}, "notes_on_the_results": {"notes": ["The remaining notes are on the crystal's structure and ground state.", "The crystal lies 6 meV per atom above another structure of this formula, one built by analogy with a form of BaBeF₄, in space group Pnma."]}, "run_times": {"this_property": ["r²SCAN single point with electric field gradients (12 atoms, 256 k-points): 6 s on 4 vCPUs (Intel Xeon)."]}}